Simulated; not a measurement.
{"formula": "KTaO3", "space_group": "Pm-3m", "property": "relaxed structure and ground state", "method": {"name": "PBE0", "program": "dft", "in_general": "The crystal is relaxed with density functional theory in a plane-wave PAW code, using PBE0, a hybrid functional with a quarter of exact exchange, with spin. DFT starts from a learned potential's guess (PET-MAD or PET-OMat) where that lies near the starting structure, and from the starting structure too where the guess goes far. A few collinear magnetic orders are tried wherever a moment survives, and the relaxation keeps the starting symmetry unless such an order lowers it. All this is at 0 K, for perfectly ordered crystals, without zero-point energy, spin–orbit coupling, a Hubbard U or long-range dispersion forces. Here r²SCAN relaxes each crystal first and searches its magnetic orders. PBE0 then relaxes it again on a coarser k-mesh, and its energy is corrected to the usual mesh by the change that r²SCAN shows between the two. In HSE06, where we tested it, that leaves an error of about 2 meV per atom in an insulator, and up to 20 in a metal. Where both functionals give a crystal no moments and a gap of over 0.15 eV, and r²SCAN shows that the coarser mesh displaces its structure, that is corrected in the same way."}, "values": {"volume_Å3_per_atom": 12.66, "density_g_per_cm3": 7.03, "formation_energy_eV_per_atom": -2.761, "band_gap_eV": 4.33, "least_direct_gap_eV": 4.97, "magnetic_order": "none"}, "structure": {"cell": {"a": 3.986}, "sites": [["K", "1a", 0, 0, 0], ["Ta", "1b", 0.5, 0.5, 0.5], ["O", "3c", 0, 0.5, 0.5]], "relaxed_in": "PBE0", "starting_structure": "a measured one from the Crystallography Open Database", "before_relaxation": {"space_group": "Pm-3m", "cell": {"a": 3.988}, "sites": [["K", "1a", 0, 0, 0], ["Ta", "1b", 0.5, 0.5, 0.5], ["O", "3c", 0, 0.5, 0.5]]}}, "measured": ["Measured at 298 K: a = 3.988 Å (Zhurova et al., Acta Crystallographica B, 2000; COD 2102087). The relaxed volume is 0.1% smaller."], "notes_on_the_results": {"notes": ["Relaxed KTaO₃: space group Pm-3m, 5 atoms in the primitive cell, 12.66 Å³ per atom, 7.03 g/cm³", "Neighbours: K has 12 O at 2.82 Å [KO₁₂ cuboctahedron]. Ta has 6 O at 1.99 Å [TaO₆ octahedron]. O has 2 Ta at 1.99 Å (180° apart) and 4 K at 2.82 Å. The shortest K–Ta distance is 3.45 Å, K–K 3.99 Å and Ta–Ta 3.99 Å.", "Formation energy: −2.761 eV per atom, from bcc K (space group Im-3m), bcc Ta (space group Im-3m) and O₂ molecules.", "Magnetism: no moments.", "r²SCAN had relaxed the crystal to 12.71 Å³ per atom.", "Band gap (PBE0): 4.33 eV, indirect, from R to Γ. The least direct gap is 4.97 eV, at Γ. On this structure r²SCAN's gap is 2.63 eV, and its least direct gap is 3.27 eV."]}, "run_times": {"this_calculation": ["r²SCAN single point, 4 runs (5 atoms): from 1 s (5×5×5 k-mesh) to 5 s (686 k-points) on 4 vCPUs, summing to 11 s.", "r²SCAN relaxation (5 atoms, 128 k-points, 4 steps): 3 s on 4 vCPUs (Intel Xeon).", "PBE0 relaxation (5 atoms, 5×5×5 k-mesh, 4 steps): 39 s on 16 vCPUs (Intel Xeon).", "r²SCAN single point with band energies, 2 runs (5 atoms, 128 k-points): 1 s (bands at 4 k-points) and 2 s (bands at 44 k-points) on 4 vCPUs.", "PBE0 single point (5 atoms, 128 k-points): 8 s on 16 vCPUs (AMD EPYC).", "Together these used 14 vCPU-minutes."]}}